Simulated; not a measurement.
{"material": "amorphous SiO₂/largely crystalline HfO₂ with an oxide layer of 50% Be and 50% Ge", "family": "dipole layers between amorphous silica and largely crystalline hafnia", "design": {"dopant": "Be", "codopant": "Ge", "share": 50}, "added_cations_1e14_per_cm2": {"Be": 3.63, "Ge": 3.63}, "method": "Learned potentials made this structure. NEP89 quenched the two films, and PET-MAD relaxed them, and then, with every mass set to 25 u, melted the middle of the stack at 5000 K, held it at 3200 K for 4.5 ps, cooled it to 1400 K in 9 ps and then to 100 K, and relaxed it. r²SCAN at 500 eV (PAW, Γ point, dipole correction) then relaxed it for up to 12 steps, towards 0.12 eV/Å. Atoms tagged 0 stayed where the potentials put them, and those tagged 2 moved as one body. The undoped stacks' and crystalline oxides' values were calculated beforehand in the DFT code, with the same PAW files. A threshold shift is the vacuum step of a blank, which is the same stack with a layer of HfO₂, less this stack's.", "check_against_measurements": "This method missed its check: for six elements, differences between mean shifts were 0.32 V off, where 0.25 was allowed and predicting no change gives 0.44. That supports a large change's direction, and not its size. The other quantities are unchecked. No measured shift was compared for Be. No measured shift was compared for Ge.", "limits": "There is no silicon channel, gate metal or fixed charge, and the layer was put at the interface by hand. The potentials have no explicit long-range electrostatics. PET-MAD's energies favour large dipoles more than r²SCAN's do, so it probably exaggerates differences between layers. The slab's free faces can set its gap. The melt's height is fixed by an assumed volume for each oxide, which the added thickness mostly repeats.", "note": "This is one small glass. Its step scatters from glass to glass by 0.6 to 1.2 V, depending on the layer, so only the mean of many is a prediction. A state's shares are as the DFT code divides it among the atoms, and another division would give other shares.", "zero_of_the_shifts": "The blank only adds HfO₂ to HfO₂, which should shift nothing, yet its vacuum step lies 0.26 ± 0.05 V from that of the stack with no layer, for an unknown cause. So the zero of these shifts is unsure by about that much, and those from the blank were mostly more negative than the measured ones.", "threshold_shift_of_all_cells_V": {"mean": 0.158, "standard_error": 0.072, "cells": 126, "mean_from_the_stack_with_no_layer": 0.423}, "r2SCAN": {"vacuum_step_hafnia_less_silica_eV": -2.333, "slab_gap_eV": 4.022, "highest_filled_state_shares": {"O": 0.94, "Si": 0.02, "Hf": 0.0, "Be": 0.02, "Ge": 0.02}, "lowest_empty_state_shares": {"O": 0.4, "Si": 0.0, "Hf": 0.59, "Be": 0.0, "Ge": 0.01}, "threshold_shift_V": 1.057, "largest_force_left_eV_per_angstrom": 0.116, "dopants": {"Be": {"effective_coordination_number": 3.06, "oxygen_bond_angstrom": 1.556, "share_of_its_oxygens_on_Si": 0.55, "share_of_its_oxygens_on_Hf": 0.45}, "Ge": {"effective_coordination_number": 4.15, "oxygen_bond_angstrom": 1.777, "share_of_its_oxygens_on_Si": 0.41, "share_of_its_oxygens_on_Hf": 0.47}}, "Si_O_Si_bridges": 38, "oxygens_on_one_Si": 20, "O_O_bonds": 0}, "structure_from_the_learned_potentials": {"cell_angstrom": [10.5, 10.5, 28.0], "elements": "O O O O O O Si O Si Si Si O O O O O Si Si Si O O O O O O Si Si Si O O O Si O O O O Si O O O O Si O O O O Si Si O O Si Si O O Si O O O O O Si Si Si Si O O O Si O O O Si O O Hf O O Hf Hf Hf O O O Hf O O O O Hf O O O Hf O O Hf O O O O Hf O Hf O O Hf O O O O O O Hf Hf Hf O Hf Hf O O O Hf Hf O Hf O O O Hf O Hf O O O O O O O O Hf Hf O O Hf O Be O Be Ge O O O Ge O O Be Ge O O O Ge Be O O", "tags": "01000110010010111010110110011101111010000110111101110000110000011010101022221112112112212212212122211122122221112211111112221112121121212122221111111111111111111111", "positions_angstrom": [[2.609, 7.785, 8.061], [1.926, 4.389, 9.684], [5.663, 5.964, 8.278], [4.306, 8.141, 6.113], [8.296, 1.01, 5.95], [7.996, 6.02, 14.621], [9.637, 9.604, 12.053], [8.242, 5.737, 7.273], [5.286, 4.387, 8.212], [1.734, 0.758, 16.7], [10.488, 8.053, 6.227], [6.395, 3.799, 7.203], [3.246, 2.614, 11.082], [2.153, 3.563, 5.493], [5.304, 3.626, 9.68], [1.323, 9.809, 9.12], [2.483, 4.018, 11.148], [8.825, 5.439, 5.787], [1.28, 8.198, 8.88], [3.838, 4.085, 7.55], [5.064, 1.013, 10.121], [4.347, 4.753, 14.207], [0.274, 1.742, 5.783], [9.111, 2.362, 11.94], [6.679, 0.854, 14.053], [6.728, 1.001, 6.28], [0.624, 3.317, 6.027], [4.689, 7.746, 14.718], [7.755, 7.048, 9.54], [9.904, 0.001, 10.714], [6.477, 1.127, 7.908], [5.863, 0.152, 9.03], [4.686, 2.387, 15.071], [7.153, 9.898, 9.653], [5.498, 2.555, 12.265], [6.797, 8.0, 7.297], [0.69, 3.482, 9.136], [1.538, 8.068, 5.709], [9.853, 0.628, 7.978], [2.889, 5.972, 6.038], [6.051, 10.086, 5.856], [4.711, 5.443, 12.837], [0.878, 1.922, 9.561], [4.785, 4.361, 5.133], [5.57, 8.147, 11.014], [1.012, 3.768, 11.977], [4.862, 2.467, 10.804], [0.204, 0.451, 9.359], [9.567, 6.902, 5.489], [9.855, 3.997, 9.943], [6.397, 10.08, 15.033], [1.515, 7.696, 11.827], [9.976, 4.324, 5.457], [4.895, 9.647, 8.178], [7.15, 6.618, 8.09], [6.222, 2.207, 5.296], [4.673, 7.081, 13.192], [3.576, 5.106, 11.705], [7.487, 4.775, 5.024], [0.604, 3.731, 7.582], [3.409, 4.463, 6.016], [5.507, 8.925, 6.859], [6.265, 3.812, 5.582], [9.863, 3.695, 11.524], [6.268, 5.302, 12.331], [0.049, 7.833, 7.879], [8.822, 2.675, 18.296], [2.859, 7.511, 6.478], [1.065, 7.41, 10.27], [9.984, 9.557, 5.878], [9.418, 10.44, 13.482], [9.77, 0.587, 6.371], [8.893, 3.675, 20.962], [1.9, 8.926, 20.969], [7.144, 10.339, 21.447], [3.644, 1.28, 22.976], [0.098, 4.695, 19.144], [5.349, 3.932, 18.73], [2.06, 3.524, 18.716], [5.395, 2.427, 22.55], [3.303, 7.394, 15.42], [7.192, 4.751, 19.344], [3.649, 8.971, 22.927], [8.628, 1.847, 13.836], [5.951, 0.135, 16.585], [1.897, 6.204, 21.159], [7.146, 6.53, 22.971], [2.092, 3.467, 14.576], [7.145, 5.089, 21.446], [1.896, 3.676, 20.965], [1.127, 9.776, 17.012], [5.399, 3.673, 20.963], [3.645, 10.339, 21.451], [8.831, 5.539, 17.454], [8.895, 8.924, 20.965], [0.379, 6.218, 17.42], [0.147, 6.53, 22.974], [5.394, 0.952, 21.162], [7.146, 1.281, 22.972], [7.691, 9.096, 15.31], [0.704, 4.932, 13.918], [5.76, 7.17, 15.787], [8.895, 2.427, 22.547], [3.647, 3.722, 22.921], [9.598, 7.925, 16.541], [1.898, 7.675, 22.551], [1.896, 0.954, 21.161], [0.145, 1.282, 22.974], [3.648, 6.528, 22.972], [3.824, 2.594, 18.1], [2.044, 4.867, 17.277], [3.615, 4.812, 19.372], [0.146, 10.341, 21.45], [3.646, 5.089, 21.445], [8.996, 8.76, 18.908], [5.114, 9.289, 14.425], [7.734, 7.041, 16.301], [3.708, 6.298, 17.053], [7.245, 7.952, 18.182], [3.321, 0.54, 16.507], [0.001, 7.517, 19.051], [5.396, 7.676, 22.547], [1.896, 2.427, 22.549], [0.145, 8.972, 22.925], [5.459, 9.03, 18.86], [3.62, 9.901, 19.236], [7.139, 10.362, 19.267], [8.896, 0.951, 21.159], [1.733, 8.949, 18.869], [5.394, 8.924, 20.962], [7.789, 1.184, 17.653], [9.088, 10.174, 17.541], [5.396, 6.201, 21.157], [1.335, 1.925, 17.747], [7.143, 8.972, 22.922], [6.134, 2.368, 17.584], [7.146, 3.723, 22.923], [4.578, 7.428, 18.407], [0.143, 3.723, 22.92], [0.146, 5.091, 21.447], [8.896, 7.676, 22.55], [8.897, 6.203, 21.16], [0.156, 10.061, 19.448], [9.752, 9.86, 15.695], [2.942, 8.384, 11.801], [0.951, 2.428, 14.769], [8.655, 1.15, 15.775], [4.381, 8.072, 11.869], [4.67, 1.662, 16.701], [8.345, 8.648, 11.822], [0.421, 5.941, 15.476], [9.236, 4.897, 12.507], [7.177, 8.388, 10.533], [7.23, 3.322, 14.034], [10.136, 3.123, 14.376], [3.642, 3.502, 14.651], [8.831, 4.318, 18.803], [0.911, 0.974, 15.292], [0.422, 8.73, 12.463], [5.165, 4.945, 17.136], [7.613, 4.914, 13.375], [5.841, 2.277, 13.753], [2.062, 7.328, 17.789], [1.369, 6.345, 12.717]]}, "structure_after_r2SCAN": {"cell_angstrom": [10.5, 10.5, 28.0], "elements": "O O O O O O Si O Si Si Si O O O O O Si Si Si O O O O O O Si Si Si O O O Si O O O O Si O O O O Si O O O O Si Si O O Si Si O O Si O O O O O Si Si Si Si O O O Si O O O Si O O Hf O O Hf Hf Hf O O O Hf O O O O Hf O O O Hf O O Hf O O O O Hf O Hf O O Hf O O O O O O Hf Hf Hf O Hf Hf O O O Hf Hf O Hf O O O Hf O Hf O O O O O O O O Hf Hf O O Hf O Be O Be Ge O O O Ge O O Be Ge O O O Ge Be O O", "tags": "01000110010010111010110110011101111010000110111101110000110000011010101022221112112112212212212122211122122221112211111112221112121121212122221111111111111111111111", "positions_angstrom": [[2.609, 7.785, 8.061], [2.022, 4.398, 9.627], [5.663, 5.964, 8.278], [4.306, 8.141, 6.113], [8.296, 1.01, 5.95], [8.047, 6.19, 14.541], [9.648, 9.662, 12.014], [8.242, 5.737, 7.273], [5.286, 4.387, 8.212], [1.828, 0.952, 16.553], [10.488, 8.053, 6.227], [6.395, 3.799, 7.203], [3.3, 2.677, 11.13], [2.153, 3.563, 5.493], [5.322, 3.635, 9.668], [1.341, 9.845, 9.086], [2.562, 4.095, 11.108], [8.825, 5.439, 5.787], [1.284, 8.231, 8.861], [3.838, 4.085, 7.55], [5.086, 1.019, 10.137], [4.42, 4.922, 14.135], [0.274, 1.742, 5.783], [9.167, 2.511, 11.845], [6.751, 1.02, 14.02], [6.728, 1.001, 6.28], [0.624, 3.317, 6.027], [4.754, 7.921, 14.604], [7.764, 7.052, 9.539], [9.912, 0.044, 10.678], [6.477, 1.127, 7.908], [5.869, 0.154, 9.028], [4.781, 2.566, 14.982], [7.194, 9.926, 9.617], [5.595, 2.64, 12.219], [6.797, 8.0, 7.297], [0.75, 3.517, 9.124], [1.538, 8.068, 5.709], [9.853, 0.628, 7.978], [2.889, 5.972, 6.038], [6.051, 10.086, 5.856], [4.776, 5.586, 12.748], [0.893, 1.958, 9.565], [4.785, 4.361, 5.133], [5.577, 8.238, 10.917], [1.077, 3.908, 11.925], [4.904, 2.49, 10.794], [0.226, 0.489, 9.335], [9.567, 6.902, 5.489], [9.94, 4.132, 9.892], [6.46, 10.233, 14.962], [1.559, 7.822, 11.806], [9.976, 4.324, 5.457], [4.895, 9.647, 8.178], [7.15, 6.618, 8.09], [6.222, 2.207, 5.296], [4.731, 7.226, 13.098], [3.645, 5.213, 11.626], [7.487, 4.775, 5.024], [0.604, 3.731, 7.582], [3.409, 4.463, 6.016], [5.507, 8.925, 6.859], [6.265, 3.812, 5.582], [9.932, 3.848, 11.467], [6.334, 5.448, 12.246], [0.049, 7.833, 7.879], [8.938, 2.902, 18.172], [2.859, 7.511, 6.478], [1.083, 7.482, 10.273], [9.984, 9.557, 5.878], [9.44, 10.566, 13.401], [9.77, 0.587, 6.371], [9.022, 3.924, 20.821], [2.029, 9.175, 20.828], [7.273, 10.589, 21.307], [3.773, 1.529, 22.835], [0.227, 4.921, 19.016], [5.484, 4.133, 18.599], [2.186, 3.736, 18.569], [5.524, 2.676, 22.409], [3.373, 7.582, 15.32], [7.312, 4.966, 19.221], [3.778, 9.22, 22.786], [8.685, 1.998, 13.715], [6.016, 0.268, 16.527], [2.026, 6.453, 21.019], [7.275, 6.78, 22.831], [2.176, 3.612, 14.502], [7.274, 5.339, 21.305], [2.025, 3.925, 20.824], [1.236, 9.971, 16.893], [5.528, 3.922, 20.822], [3.774, 10.588, 21.31], [8.938, 5.77, 17.363], [9.024, 9.173, 20.825], [0.507, 6.435, 17.313], [0.276, 6.779, 22.833], [5.523, 1.202, 21.021], [7.275, 1.53, 22.831], [7.764, 9.273, 15.234], [0.776, 5.067, 13.857], [5.825, 7.368, 15.686], [9.024, 2.676, 22.406], [3.776, 3.971, 22.78], [9.699, 8.127, 16.435], [2.027, 7.924, 22.411], [2.025, 1.203, 21.02], [0.274, 1.531, 22.833], [3.776, 6.778, 22.831], [3.942, 2.809, 17.977], [2.18, 5.08, 17.15], [3.75, 5.041, 19.223], [0.275, 10.59, 21.309], [3.775, 5.339, 21.305], [9.119, 8.981, 18.775], [5.192, 9.458, 14.308], [7.819, 7.245, 16.202], [3.852, 6.518, 16.96], [7.353, 8.186, 18.066], [3.415, 0.733, 16.38], [0.136, 7.757, 18.934], [5.525, 7.925, 22.407], [2.025, 2.676, 22.409], [0.274, 9.221, 22.784], [5.583, 9.314, 18.692], [3.74, 10.174, 19.11], [7.281, 10.602, 19.146], [9.024, 1.2, 21.018], [1.864, 9.174, 18.734], [5.523, 9.173, 20.822], [7.93, 1.407, 17.514], [9.206, 10.383, 17.414], [5.525, 6.451, 21.016], [1.447, 2.149, 17.577], [7.272, 9.222, 22.781], [6.248, 2.555, 17.45], [7.275, 3.973, 22.783], [4.694, 7.709, 18.282], [0.272, 3.972, 22.78], [0.274, 5.34, 21.306], [9.025, 7.925, 22.41], [9.026, 6.452, 21.019], [0.284, 10.296, 19.313], [9.854, 10.035, 15.572], [2.964, 8.549, 11.768], [1.028, 2.576, 14.632], [8.768, 1.347, 15.663], [4.399, 8.208, 11.785], [4.767, 1.842, 16.604], [8.355, 8.699, 11.806], [0.445, 6.091, 15.391], [9.302, 5.052, 12.442], [7.208, 8.421, 10.494], [7.307, 3.489, 13.967], [10.208, 3.251, 14.261], [3.721, 3.66, 14.558], [8.957, 4.541, 18.689], [1.003, 1.125, 15.145], [0.433, 8.809, 12.463], [5.34, 5.182, 17.036], [7.676, 5.076, 13.299], [5.918, 2.431, 13.707], [2.188, 7.533, 17.678], [1.484, 6.475, 12.701]]}, "run_times": ["melt and quench of 2 cells with the learned potential PET-MAD, 64 runs (164 atoms): 3,076 to 6,267 s each on 4 vCPUs (AMD EPYC).", "r²SCAN relaxation, 128 runs (164 atoms): 103 to 547 s each on 16 vCPUs (AMD EPYC, Intel Xeon).", "HSE06 single point, 4 runs (164 atoms): 415 to 1,285 s each on 16 vCPUs (AMD EPYC, Intel Xeon)."]}